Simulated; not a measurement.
{"subject": "Diffusion of one Ir adatom on Cu(111) under 1.5% of biaxial compression", "series": ["Adatoms on Cu(111) under 1.5% of biaxial compression, in which the adatom changes", "Ir adatoms on Cu(111), under strain, in which the biaxial strain changes"], "substrate": "The cell has Cu₆₄ and one adatom, in 9.92 × 9.92 Å at 60°, and is 21.7 Å high. It was cut from the fcc crystal (a = 3.561 Å in r²SCAN+rVV10), with close-packed rows along x, and its lowest 32 atoms are held. The clean slab was relaxed in each semilocal method, also from one random shake, which found nothing lower by over 0.02 eV. No other reconstruction was tried, whatever the real face does.", "method": {"r²SCAN+rVV10": "Plane-wave PAW in the DFT code, with a cutoff of 570 eV (the middle of a smooth one), 3 × 3 k-points centred on Γ, Gaussian smearing of 0.15 eV extrapolated to zero, and a dipole correction. Spin is collinear, with a free moment. Each site and saddle is converged to 0.03 eV/Å on DFT's own forces, and each saddle's DFT curvature along its path is negative or nearly zero, unless a doubt says otherwise. Forces had an SCF tolerance of 1e-6 eV an atom, which is looser than the default. Each energy had the default, and the program's search for lower electronic states.", "PBEsol": "Converged in the same way at its own lattice constant (+0.1%), with a cutoff of 420 eV. Its points began at r²SCAN+rVV10's, and it had no search of its own for other sites or paths.", "RPBE": "Converged in the same way at its own lattice constant (+3.2%), with a cutoff of 420 eV. Its points began at r²SCAN+rVV10's, and it had no search of its own for other sites or paths.", "search": "The learned potential PET-MAD-S v1.6.0, corrected to this case's 14 r²SCAN+rVV10 points, proposed the structures. From 6 unlike places it found 1 site and traced 2 paths between sites, and 6 exchanges with one surface atom, of which DFT followed the lowest if it came within about 0.6 eV of the hops. Every energy here is DFT's, but which sites a saddle joins, and the stability of each point in other directions, rest on that corrected potential. An exchange that DFT didn't follow can still end far below the adatom's lowest site.", "left_out": "The energies have no zero-point or thermal part, and no spin–orbit coupling. The cell is neutral, and the surface has no defects but those named."}, "known_errors": ["No measurement on a strained, capped, alloyed or partly covered metal was compared. Against 87 measured barriers on flat faces, mostly of metals, r²SCAN+rVV10's median error is 26% (0.08 eV), more often too high than too low, which misses our mark of 20%. Between cases that share an adatom or a substrate and differ by over 0.1 eV, it has the right order in 169 of 186 pairs, with a mean error of 47% of the mean difference. The measurements have errors too, and those of different laboratories sometimes differ severalfold. On the 67 that all three have, the median errors are 25% in r²SCAN+rVV10, 26% in PBEsol and 19% in RPBE.", "Against 26 measured adsorption energies of metal atoms, nearly all on metals, r²SCAN+rVV10's median error is 26% (0.53 eV; always guessing the measured median gives 15%), and it binds too strongly in 21. That misses our mark of 10%.", "A harder search from other starts, begun on another potential, was made for 24 random cases of this sort. It changed none of 31 barriers by over 0.03 eV, and 2 more had a value in only one of the searches. Rearranged structures are only met by chance, and it met one over 0.1 eV below the usual search's lowest in 1 of those cases. In one its lowest site was 1.6 eV (20%) higher.", "In 15 random cases on flat metals, two more layers with a finer k-mesh and more vacuum changed barriers by a mean of 0.01 eV (2% of their mean size) and at most 0.03 eV, and adsorption energies by a mean of 0.04 eV (1% or less of their mean size) and at most 0.14 eV. In 1 case the larger cell gave no barrier. In one more the two cells' lowest sites were unlike structures, 2.8 eV apart.", "In 11 random cases on flat metals, a wider cell changed barriers by a mean of 0.01 eV (3% of their mean size) and at most 0.07 eV, and adsorption energies by a mean of 0.04 eV (1% of their mean size) and at most 0.11 eV. In one more the two cells' lowest sites were unlike structures, 1.1 eV apart."], "meanings": "An adsorption energy is from the clean slab and the free atom, and is negative where the atom binds. A barrier for hopping is the highest saddle on the lowest route that was found from the adatom's lowest site to a copy of it, less that site's energy. A structure counts as rearranged, and not as a site, if an atom of the slab has left its place, or if the adatom lies over 2 Å below where it would touch the slab from above (by covalent radii).", "energies_eV": {"barrier for hopping, in the easiest direction": {"r²SCAN+rVV10": 0.065, "PBEsol": 0.097, "RPBE": 0.089}, "adsorption energy": {"r²SCAN+rVV10": -4.178, "PBEsol": -4.886, "RPBE": -3.558}}, "agreement_between_methods": ["The barrier for hopping spans 0.032 eV among these 3 methods, or 38% of their mean size.", "The adsorption energy spans 1.328 eV among these 3 methods, or 32% of their mean size.", "They agree on the sign of each energy that more than one of them gives."], "rates_per_second": {"about": "At 25, 100, 250 and 400 °C, for crossing one copy of that saddle from the site that its barrier counts from, by transition-state theory with no tunnelling or recrossing. Every method takes r²SCAN+rVV10's prefactors, which treat the adatom alone, on a held slab, as a quantum harmonic oscillator. The prefactors haven't been checked against measurements, and an error of 0.1 eV in a barrier changes a rate 49-fold at 25 °C and 5.6-fold at 400 °C.", "hopping, in the easiest direction": {"prefactor": "2.0e12, 2.0e12, 2.0e12, 2.0e12 (from vibrations of 1.4, 2.8 and 4.5 THz at the site, and 2.2 and 4.3 THz across the saddle)", "note": "The barrier is under 3 kT from 25 °C in r²SCAN+rVV10, and from 100 °C in RPBE, and from 250 °C in PBEsol. The motion is then no longer by separate hops, and the rate is only a scale.", "r²SCAN+rVV10": "1.6e11, 2.6e11, 4.7e11, 6.4e11", "PBEsol": "4.5e10, 9.7e10, 2.3e11, 3.7e11", "RPBE": "6.2e10, 1.2e11, 2.7e11, 4.2e11", "fastest_over_slowest": "3.5, 2.7, 2, 1.7"}}, "routes_in_r²SCAN+rVV10": {"barrier for hopping, in the easiest direction": "Routes of this height span the whole plane. On the corrected potential one of them has 2 moves, of 1.1 and 1.4 Å, and advances by (-1.2, -2.1) Å."}, "sites_and_saddles_in_r²SCAN+rVV10": {"lowest site": {"place": "a bridge", "nearest_neighbours_A": "2 Cu at 2.33, 1 Cu at 2.55, 1 Cu at 2.63", "height_over_the_clean_slab's_outermost_atom_A": 1.77, "most_displaced_atom_of_the_slab": "Cu, by 0.24 Å", "adatom's_Bader_charge_e": -0.42, "adatom's_Hirshfeld_moment_muB": 0.83, "cell's_moment_muB": 1.07, "change_in_the_work_function_eV": -0.21, "atoms_around_the_adatom_A": "Ir 0.00 0.00 0.00; Cu 1.38 -0.08 -1.87; Cu -1.39 -0.08 -1.87; Cu 0.00 2.00 -1.59; Cu 0.00 -2.12 -1.55; Cu 2.49 2.09 -1.74; Cu -2.50 2.09 -1.74; Cu 2.50 -2.24 -1.75; Cu -2.51 -2.24 -1.75; Cu 0.00 -0.78 -3.83; Cu 3.76 -0.08 -1.77; Cu -3.77 -0.08 -1.77"}, "saddle of the hop": {"energy_over_the_lowest_site_eV": 0.065, "place": "an hcp hollow (above an atom of the second layer)", "nearest_neighbours_A": "1 Cu at 2.36, 2 Cu at 2.38", "height_over_the_clean_slab's_outermost_atom_A": 1.82, "most_displaced_atom_of_the_slab": "Cu, by 0.09 Å", "adatom's_Bader_charge_e": -0.37, "adatom's_Hirshfeld_moment_muB": 1.17, "cell's_moment_muB": 1.49, "change_in_the_work_function_eV": -0.25, "adatom's_rough_share_of_the_motion_along_the_path": 0.64, "atoms_around_the_adatom_A": "Ir 0.00 0.00 0.00; Cu 1.28 0.74 -1.85; Cu -0.04 -1.52 -1.82; Cu -1.34 0.73 -1.82; Cu 2.43 -1.44 -1.75; Cu -0.04 2.83 -1.75; Cu -2.51 -1.45 -1.77; Cu -0.04 -0.02 -3.89; Cu 3.71 0.70 -1.82; Cu 2.46 2.86 -1.82"}}, "clean_surface": {"work_function_eV": {"r²SCAN+rVV10": 4.97, "PBEsol": 4.97, "RPBE": 4.64}, "top_layer's_d_band_centre_from_the_Fermi_level_eV": {"r²SCAN+rVV10": {"Cu": -2.69}}}, "free_atom": {"moment_muB": {"r²SCAN+rVV10": 3.0, "PBEsol": 3.0, "RPBE": 3.0}}, "run_times": ["r²SCAN+rVV10 relaxation of a bulk metal in the DFT code (1 atoms): 8 s on 8 vCPUs (AMD EPYC).", "r²SCAN+rVV10 relaxation of a clean slab (64 atoms): 375 s on 16 vCPUs (AMD EPYC).", "search for sites and paths on the learned potential PET-MAD-S v1.6.0 (65 atoms): 293 s on 8 vCPUs (AMD EPYC).", "r²SCAN+rVV10 single points that steer the search in the DFT code, 2 runs (65 atoms): 482 to 671 s each on 16 vCPUs (Intel Xeon).", "search for sites and paths on the learned potential PET-MAD-S v1.6.0, corrected to the DFT points so far, 4 runs (65 atoms): 129 to 447 s each on 8 vCPUs (AMD EPYC).", "r²SCAN+rVV10 points that settle a minimum, and its search for lower states, in the DFT code, 3 runs (65 atoms): 603 to 1,305 s each on 16 vCPUs (AMD EPYC, Intel Xeon, Intel Xeon 6975P-C).", "r²SCAN+rVV10 points that settle a saddle, and its search for lower states, in the DFT code, 2 runs (65 atoms): 1,242 to 2,084 s each on 16 vCPUs (Intel Xeon, Intel Xeon 6975P-C).", "r²SCAN+rVV10 single point of a clean slab, with the search for lower states, in the DFT code (64 atoms): 385 s on 16 vCPUs (AMD EPYC 9R45).", "r²SCAN+rVV10 states of a free atom in the DFT code (1 atoms): 242 s on 8 vCPUs (AMD EPYC).", "r²SCAN+rVV10 single points for the adatom's vibrations in the DFT code, 2 runs (65 atoms): 694 to 1,965 s each on 16 vCPUs (AMD EPYC, Intel Xeon).", "PBEsol relaxation of a bulk metal in the DFT code (1 atoms): 7 s on 8 vCPUs (AMD EPYC).", "PBEsol relaxation of a clean slab, 2 runs (64 atoms): 14 to 215 s each on 16 vCPUs (AMD EPYC).", "PBEsol single point of a clean slab, with the search for lower states, in the DFT code (64 atoms): 183 s on 16 vCPUs (AMD EPYC).", "PBEsol states of a free atom in the DFT code (1 atoms): 30 s on 8 vCPUs (AMD EPYC).", "PBEsol points that settle a minimum, and its search for lower states, in the DFT code (65 atoms): 371 s on 16 vCPUs (Intel Xeon).", "PBEsol points that settle a saddle, and its search for lower states, in the DFT code, 2 runs (65 atoms): 409 to 696 s each on 16 vCPUs (Intel Xeon).", "RPBE relaxation of a bulk metal in the DFT code (1 atoms): 6 s on 8 vCPUs (AMD EPYC).", "RPBE relaxation of a clean slab, 2 runs (64 atoms): 24 to 195 s each on 16 vCPUs (AMD EPYC).", "RPBE single point of a clean slab, with the search for lower states, in the DFT code (64 atoms): 233 s on 16 vCPUs (AMD EPYC).", "RPBE states of a free atom in the DFT code (1 atoms): 49 s on 8 vCPUs (AMD EPYC).", "RPBE points that settle a minimum, and its search for lower states, in the DFT code (65 atoms): 549 s on 16 vCPUs (Intel Xeon).", "RPBE points that settle a saddle, and its search for lower states, in the DFT code, 2 runs (65 atoms): 708 to 830 s each on 16 vCPUs (AMD EPYC, AMD EPYC 9755)."]}